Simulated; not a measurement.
{"formula": "C4H6O4", "space_group": "P2_1/c", "property": "electric field gradients and quadrupole couplings", "method": {"name": "r²SCAN+rVV10", "program": "dft", "known_error": "In our tests on 74 crystals, 83 quadrupole couplings of various elements lay typically 10% from the measured ones, and within 25% four times in five, though small ones can be far off."}, "notes": ["The gradients are for atoms at rest. Vzz is the tensor's principal value of largest size. A coupling is the size of eQVzz/h, for the isotope's tabulated quadrupole moment Q (Stone, IAEA, INDC(NDS)-0833, 2021). A site's number counts its element's sites in the structure's order.", "Our tests had no ²H. Where water or a CH₃, NH₃ or NH₄ group turns, a measured coupling is an average, and can be far smaller.", "The remaining notes are on the crystal's structure and ground state.", "In a crystal of molecules, the gap in r²SCAN+rVV10 was typically 35 to 45% narrower than by G₀W₀ in our tests."], "caution": "Some of these results are doubtful; see the notes after them.", "structure": {"cell": {"a": 5.348, "b": 8.669, "c": 4.879, "beta": 95.16}, "sites": [["C", "4e", 0.0847, 0.0674, 0.4751], ["C", "4e", 0.2634, 0.0338, 0.264], ["H", "4e", 0.0248, 0.6691, 0.0959], ["H", "4e", 0.1941, 0.1042, 0.6635], ["H", "4e", 0.4503, 0.618, 0.3973], ["O", "4e", 0.2492, 0.5809, 0.6151], ["O", "4e", 0.4367, 0.1407, 0.2526]], "relaxed_in": "r²SCAN+rVV10", "starting_structure": "a measured one from the Crystallography Open Database"}, "values": {"sites": {"C1": {"Vzz_1e21_V_per_m2": 0.94, "asymmetry": 0.62}, "C2": {"Vzz_1e21_V_per_m2": 4.13, "asymmetry": 0.81}, "H1": {"Vzz_1e21_V_per_m2": 2.61, "asymmetry": 0.05, "isotope": "2H", "quadrupole_coupling_size_MHz": 0.18, "highest_NQR_line_MHz": 0.137}, "H2": {"Vzz_1e21_V_per_m2": 2.74, "asymmetry": 0.03, "isotope": "2H", "quadrupole_coupling_size_MHz": 0.19, "highest_NQR_line_MHz": 0.144}, "H3": {"Vzz_1e21_V_per_m2": 2.38, "asymmetry": 0.15, "isotope": "2H", "quadrupole_coupling_size_MHz": 0.165, "highest_NQR_line_MHz": 0.129}, "O1": {"Vzz_1e21_V_per_m2": -13.0, "asymmetry": 0.32, "Vzz_axis": "at 87° to its shortest bond (to C)", "isotope": "17O", "quadrupole_coupling_size_MHz": 8.06, "highest_NQR_line_MHz": 2.37}, "O2": {"Vzz_1e21_V_per_m2": 12.5, "asymmetry": 0.15, "Vzz_axis": "at 44° to the line to its nearest atom, an H", "isotope": "17O", "quadrupole_coupling_size_MHz": 7.73, "highest_NQR_line_MHz": 2.31}}}, "ground_state": {"method": "r²SCAN+rVV10", "program": "dft", "energy_above_hull_meV_per_atom": 96, "magnetic_order": "none"}, "notes_on_the_results": {"notes": ["By Löwdin's projections, O1's p orbital along the axis of Vzz holds 1.80 electrons, and the two across it 1.49 each on average; O2's p orbital along the axis of Vzz holds 1.36 electrons, and the two across it 1.73 each on average. These counts move charge from anions to cations, so they compare only between sites with like neighbours, and to about 0.03 electron. In our tests such counts followed large changes of a gradient, but not always those of about 10%.", "Where the asymmetry is near 1, Vzz's sign and axis say little.", "The remaining notes are on the crystal's structure and ground state.", "Its volume ends 7% smaller than in the measured structure from which it began. The calculation leaves out thermal and zero-point expansion.", "Learned potentials relaxed some other structures of this formula and put them higher, and DFT didn't calculate them, so one may still be lower."]}, "run_times": {"this_property": ["r²SCAN+rVV10 single point with electric field gradients (28 atoms, 168 k-points): 8 s on 16 vCPUs (AMD EPYC).", "r²SCAN+rVV10 single point (28 atoms, 168 k-points): 9 s on 16 vCPUs (AMD EPYC).", "Together these used 4.5 vCPU-minutes."]}}